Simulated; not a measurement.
{"series": "The Se–Ta system: Hall coefficients", "what_changes": "the structure, and the share of Ta where the formulas differ", "about": "These values are gathered from the members' own records, and the series may have further members that aren't given here. A pair of members is compared in the methods that have both. The methods disagree on it if two put it in opposite orders, each by more than any stated margin, and it's otherwise too close to tell if one is within that margin. Signs are counted likewise. A percentage is null where the mean size is within the margin. Agreement between methods doesn't show that they're right.", "quantities": [{"quantity": "the mean weak-field Hall coefficient at 295 K, for equal mean free paths, in 1e-10 m³/C", "methods_and_checks": ["Plane-wave PAW DFT, on perfect crystals at zero pressure, some of which may really be disordered, or stable only at another pressure or temperature. The main method is r²SCAN. Every method takes the main one's 0 K lattice. The transport is semiclassical, and the scattering isn't calculated: all states are assumed to have equal paths. The mean is a third of the Hall tensor's trace, and is negative for electrons. Our Hall coefficients missed their lab check, which was fixed beforehand for equal paths. In 15 nonmagnetic compounds at room temperature, two of them silicides and none an aluminide, the main method's differed from the measured ones by a median 59%, with one sign wrong, and 5 of 14 elements' signs were wrong too. For equal times the compounds' differed by 57%, with no sign wrong. With the phonons' own scattering they differed by 39%, with no sign wrong, in the 14 that gave a value. Most of the measurements are of films or were read off figures, and three doubtful ones were left out. Other studies of three of our worst misses, which we looked for only afterwards, differ from those used by up to tenfold and lie nearer to ours, so these figures may overstate our errors up to twofold."], "members": [{"member": "TaSe3 (P2_1/m)", "note": "Dispersion may matter to its structure, and was left out, so any weakly bound layers or chains may lie too far apart. In LAK, HSE06 and r²SCAN with spin–orbit coupling its Fermi surface is small, so a slight shift of its bands or slight doping could change these values greatly. The mean Hall coefficient's sign depends on the scattering: r²SCAN's for equal paths is the opposite of that for equal times, and so may be wrong. In r²SCAN its ρλ differs 4.7-fold between directions, so a polycrystal's Hall coefficient can lie far from this mean.", "r²SCAN": 53.9, "PBEsol": 43.8, "LAK": 78.2, "HSE06": -239.0, "r²SCAN with spin–orbit coupling": 45.3}, {"member": "Ta2Se3 (P2_1/m)", "note": "For a field along at least one axis, the Hall coefficient's sign depends on the scattering. In r²SCAN its bands' parts of the mean Hall coefficient for equal paths nearly cancel, so unequal scattering could change even its sign. In r²SCAN its ρλ differs 3.6-fold between directions, so a polycrystal's Hall coefficient can lie far from this mean.", "r²SCAN": 3.62, "PBEsol": -0.055, "LAK": 5.14, "HSE06": 7.2, "r²SCAN with spin–orbit coupling": 9.37}, {"member": "Ta2Se (P4/nmm)", "note": "Dispersion may matter to its structure, and was left out, so any weakly bound layers or chains may lie too far apart. The mean Hall coefficient's sign depends on the scattering: r²SCAN's for equal paths is the opposite of that for equal times, and so may be wrong. In r²SCAN its ρλ differs 2.4-fold between directions, so a polycrystal's Hall coefficient can lie far from this mean.", "r²SCAN": -3.95, "PBEsol": -4.43, "LAK": -4.36, "HSE06": -4.58, "r²SCAN with spin–orbit coupling": -9.06}], "agreement": {"margin": 0.05, "all methods": {"on_each_member's_sign": {"agree": 1, "disagree": 2}, "on_each_pair's_order": {"agree": 1, "disagree": 2}}, "PBEsol against r²SCAN": {"on_each_member's_sign": {"agree": 2, "disagree": 1}, "on_each_pair's_order": {"agree": 3, "disagree": 0}, "mean_difference": -4.75, "mean_absolute_difference_as_percent_of_the_mean_size": 23.2, "mean_absolute_difference_in_changes_between_members_as_percent_of_their_mean_size": 16.6}, "LAK against r²SCAN": {"on_each_member's_sign": {"agree": 3, "disagree": 0}, "on_each_pair's_order": {"agree": 3, "disagree": 0}, "mean_difference": 8.47, "mean_absolute_difference_as_percent_of_the_mean_size": 42.7, "mean_absolute_difference_in_changes_between_members_as_percent_of_their_mean_size": 42.7}, "HSE06 against r²SCAN": {"on_each_member's_sign": {"agree": 2, "disagree": 1}, "on_each_pair's_order": {"agree": 1, "disagree": 2}, "mean_difference": -96.6, "mean_absolute_difference_as_percent_of_the_mean_size": 483.3, "mean_absolute_difference_in_changes_between_members_as_percent_of_their_mean_size": 512.5}, "r²SCAN with spin–orbit coupling against r²SCAN": {"on_each_member's_sign": {"agree": 3, "disagree": 0}, "on_each_pair's_order": {"agree": 3, "disagree": 0}, "mean_difference": -2.65, "mean_absolute_difference_as_percent_of_the_mean_size": 31.7, "mean_absolute_difference_in_changes_between_members_as_percent_of_their_mean_size": 24.8}}}, {"quantity": "the mean weak-field Hall coefficient at 295 K, for equal relaxation times, in 1e-10 m³/C", "methods_and_checks": ["Plane-wave PAW DFT, on perfect crystals at zero pressure, some of which may really be disordered, or stable only at another pressure or temperature. The main method is r²SCAN. Every method takes the main one's 0 K lattice. The transport is semiclassical, and the scattering isn't calculated: all states are assumed to have equal times. The mean is a third of the Hall tensor's trace, and is negative for electrons. Our Hall coefficients missed their lab check, which was fixed beforehand for equal paths. In 15 nonmagnetic compounds at room temperature, two of them silicides and none an aluminide, the main method's differed from the measured ones by a median 59%, with one sign wrong, and 5 of 14 elements' signs were wrong too. For equal times the compounds' differed by 57%, with no sign wrong. With the phonons' own scattering they differed by 39%, with no sign wrong, in the 14 that gave a value. Most of the measurements are of films or were read off figures, and three doubtful ones were left out. Other studies of three of our worst misses, which we looked for only afterwards, differ from those used by up to tenfold and lie nearer to ours, so these figures may overstate our errors up to twofold."], "members": [{"member": "TaSe3 (P2_1/m)", "note": "Dispersion may matter to its structure, and was left out, so any weakly bound layers or chains may lie too far apart. In LAK, HSE06 and r²SCAN with spin–orbit coupling its Fermi surface is small, so a slight shift of its bands or slight doping could change these values greatly. The mean Hall coefficient's sign depends on the scattering: r²SCAN's for equal paths is the opposite of that for equal times, and so may be wrong. In r²SCAN its ρλ differs 4.7-fold between directions, so a polycrystal's Hall coefficient can lie far from this mean.", "r²SCAN": -0.197, "PBEsol": 24.5, "LAK": -53.0, "HSE06": -477.0, "r²SCAN with spin–orbit coupling": -41.4}, {"member": "Ta2Se3 (P2_1/m)", "note": "For a field along at least one axis, the Hall coefficient's sign depends on the scattering. In r²SCAN its bands' parts of the mean Hall coefficient for equal paths nearly cancel, so unequal scattering could change even its sign. In r²SCAN its ρλ differs 3.6-fold between directions, so a polycrystal's Hall coefficient can lie far from this mean.", "r²SCAN": 2.78, "PBEsol": 0.216, "LAK": 3.42, "HSE06": 3.25, "r²SCAN with spin–orbit coupling": 3.29}, {"member": "Ta2Se (P4/nmm)", "note": "Dispersion may matter to its structure, and was left out, so any weakly bound layers or chains may lie too far apart. The mean Hall coefficient's sign depends on the scattering: r²SCAN's for equal paths is the opposite of that for equal times, and so may be wrong. In r²SCAN its ρλ differs 2.4-fold between directions, so a polycrystal's Hall coefficient can lie far from this mean.", "r²SCAN": 2.71, "PBEsol": 2.11, "LAK": 1.94, "HSE06": 1.83, "r²SCAN with spin–orbit coupling": 3.03}], "agreement": {"margin": 0.05, "all methods": {"on_each_member's_sign": {"agree": 2, "disagree": 1}, "on_each_pair's_order": {"agree": 0, "disagree": 3}}, "PBEsol against r²SCAN": {"on_each_member's_sign": {"agree": 2, "disagree": 1}, "on_each_pair's_order": {"agree": 0, "disagree": 3}, "mean_difference": 7.18, "mean_absolute_difference_as_percent_of_the_mean_size": 489.9, "mean_absolute_difference_in_changes_between_members_as_percent_of_their_mean_size": 915.7}, "LAK against r²SCAN": {"on_each_member's_sign": {"agree": 3, "disagree": 0}, "on_each_pair's_order": {"agree": 3, "disagree": 0}, "mean_difference": -17.6, "mean_absolute_difference_as_percent_of_the_mean_size": 953.3, "mean_absolute_difference_in_changes_between_members_as_percent_of_their_mean_size": 1795.2}, "HSE06 against r²SCAN": {"on_each_member's_sign": {"agree": 3, "disagree": 0}, "on_each_pair's_order": {"agree": 3, "disagree": 0}, "mean_difference": -159.0, "mean_absolute_difference_as_percent_of_the_mean_size": 8407.8, "mean_absolute_difference_in_changes_between_members_as_percent_of_their_mean_size": 16032.0}, "r²SCAN with spin–orbit coupling against r²SCAN": {"on_each_member's_sign": {"agree": 3, "disagree": 0}, "on_each_pair's_order": {"agree": 3, "disagree": 0}, "mean_difference": -13.5, "mean_absolute_difference_as_percent_of_the_mean_size": 739.1, "mean_absolute_difference_in_changes_between_members_as_percent_of_their_mean_size": 1401.2}}}, {"quantity": "the transverse magnetoresistance at 295 K, in 10 T and for a path of 10 nm, in %", "methods_and_checks": ["Plane-wave PAW DFT, on perfect crystals at zero pressure, some of which may really be disordered, or stable only at another pressure or temperature. The main method is r²SCAN. Every method takes the main one's 0 K lattice. The transport is semiclassical, and the scattering isn't calculated: all states are assumed to have equal paths. It's a mean over three axes at right angles, and has no lab check."], "members": [{"member": "TaSe3 (P2_1/m)", "note": "Dispersion may matter to its structure, and was left out, so any weakly bound layers or chains may lie too far apart. In LAK, HSE06 and r²SCAN with spin–orbit coupling its Fermi surface is small, so a slight shift of its bands or slight doping could change these values greatly.", "r²SCAN": 3.6, "PBEsol": 3.7, "LAK": 2.9, "HSE06": 3.8, "r²SCAN with spin–orbit coupling": 3.9}, {"member": "Ta2Se3 (P2_1/m)", "r²SCAN": 3.6, "PBEsol": 3.6, "LAK": 3.5, "HSE06": 3.5, "r²SCAN with spin–orbit coupling": 2.6}, {"member": "Ta2Se (P4/nmm)", "note": "Dispersion may matter to its structure, and was left out, so any weakly bound layers or chains may lie too far apart.", "r²SCAN": 2.5, "PBEsol": 2.3, "LAK": 2.6, "HSE06": 2.3, "r²SCAN with spin–orbit coupling": 2.4}], "agreement": {"margin": 0.01, "all methods": {"on_each_member's_sign": {"agree": 3, "disagree": 0}, "on_each_pair's_order": {"agree": 2, "disagree": 1}}, "PBEsol against r²SCAN": {"on_each_member's_sign": {"agree": 3, "disagree": 0}, "on_each_pair's_order": {"agree": 2, "disagree": 0, "too_close_to_tell": 1}, "mean_difference": -0.0333, "mean_absolute_difference_as_percent_of_the_mean_size": 3.1, "mean_absolute_difference_in_changes_between_members_as_percent_of_their_mean_size": 27.3}, "LAK against r²SCAN": {"on_each_member's_sign": {"agree": 3, "disagree": 0}, "on_each_pair's_order": {"agree": 2, "disagree": 0, "too_close_to_tell": 1}, "mean_difference": -0.233, "mean_absolute_difference_as_percent_of_the_mean_size": 9.3, "mean_absolute_difference_in_changes_between_members_as_percent_of_their_mean_size": 72.7}, "HSE06 against r²SCAN": {"on_each_member's_sign": {"agree": 3, "disagree": 0}, "on_each_pair's_order": {"agree": 2, "disagree": 0, "too_close_to_tell": 1}, "mean_difference": -0.0333, "mean_absolute_difference_as_percent_of_the_mean_size": 5.2, "mean_absolute_difference_in_changes_between_members_as_percent_of_their_mean_size": 36.4}, "r²SCAN with spin–orbit coupling against r²SCAN": {"on_each_member's_sign": {"agree": 3, "disagree": 0}, "on_each_pair's_order": {"agree": 2, "disagree": 0, "too_close_to_tell": 1}, "mean_difference": -0.267, "mean_absolute_difference_as_percent_of_the_mean_size": 14.4, "mean_absolute_difference_in_changes_between_members_as_percent_of_their_mean_size": 118.2}}}]}